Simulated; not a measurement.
{"formula": "Y2Rh3IrSi4", "space_group": "P-4m2", "property": "plasma frequency and Fermi velocity", "method": {"name": "r²SCAN", "program": "The DFT code and BoltzTraP2 26.3.1", "known_error": "In our tests on 28 metals, its plasma frequencies missed the measured ones by 13% in the median and were mostly too high, most of all in the magnets Fe and FeSn, at 1.7 and 2.6 times the measured."}, "notes": ["BoltzTraP2 interpolated the bands from 312 irreducible k-points. The sums over the Fermi surface are at 300 K, without spin–orbit coupling. The plasma frequency is Drude's, unscreened. All electrons are taken to have one mean free path λ, which isn't calculated. Correlations that make electrons heavier are left out."], "structure": {"cell": {"a": 4.099, "c": 9.774}, "sites": [["Y", "2g", 0, 0.5, 0.2553], ["Rh", "1a", 0, 0, 0], ["Rh", "2g", 0, 0.5, 0.6273], ["Ir", "1b", 0.5, 0.5, 0], ["Si", "1c", 0.5, 0.5, 0.5], ["Si", "1d", 0, 0, 0.5], ["Si", "2g", 0, 0.5, 0.8697]], "relaxed_in": "r²SCAN", "starting_structure": "a calculated one from the Alexandria database"}, "values": {"plasma_frequency_eV": 4.27, "rms_fermi_velocity_1e5_m_per_s": 4.68, "resistivity_times_mean_free_path_1e-16_ohm_m2": 13.5, "lowest_plasma_frequency_eV": 2.84, "highest_plasma_frequency_eV": 4.83, "resistivity_times_mean_free_path_along_best_axis_1e-16_ohm_m2": 11.0, "resistivity_times_mean_free_path_along_worst_axis_1e-16_ohm_m2": 24.7}, "ground_state": {"method": "r²SCAN", "program": "dft", "energy_above_hull_meV_per_atom": 64, "magnetic_order": "none"}, "notes_on_the_results": {"notes": ["The plasma frequency is 4.83 eV in the ab plane and 2.84 along c, with a root mean square of 4.27. On their own k-mesh, these sums have 0.52 states per eV and atom at the Fermi level.", "The resistivity times λ is 11.0 × 10⁻¹⁶ Ω m² in the ab plane and 24.7 along c, with a harmonic mean of 13.5.", "The remaining notes are on the crystal's structure and ground state.", "Another structure of this formula, one built by analogy with a form of La₂Rh₃IrGe₄, in space group P-4m2 too but with its atoms arranged differently, lies 64 meV per atom below the crystal."]}, "run_times": {"this_property": ["r²SCAN single point with band energies (10 atoms, 256 k-points, bands at 56 k-points): 25 s on 4 vCPUs (Intel Xeon).", "r²SCAN single point with band energies, 4 runs (10 atoms, 256 k-points): from 15 s (bands at 135 k-points) to 31 s (bands at 320 k-points) on 16 vCPUs (Intel Xeon), summing to 93 s.", "BoltzTraP2, band interpolation and Boltzmann transport, 3 runs (10 atoms, 7 bands): from 4 s (56 irreducible k-points) to 4 s (312 irreducible k-points) on 4 vCPUs (Intel Xeon), summing to 12 s.", "Together these used 27 vCPU-minutes."]}}